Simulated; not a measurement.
{"formula": "LaMn2CmO6", "space_group": "Pmc2_1", "property": "band gap", "method": {"name": "HSE06, without phonons or spin–orbit coupling, but for the values that name the coupling", "program": "dft", "known_error": "We have no test on such magnets, and in our tests on four magnetic dioxides of actinides HSE06 missed the measured gap by 0.3 eV on average."}, "notes": ["The least direct gap is taken within one spin.", "HSE06's band edges were sought on its k-mesh, at points where the ground state's bands lie at or near their edges, and where its own levels pointed to a narrower gap. So a place that symmetry doesn't fix is usually taken from those bands, and is only rough.", "HSE06 can hold up moments and open a false gap in a compound that is really a metal, as many with one d electron or a mixed valence are.", "That is with the moments along c, and is only an estimate, since a magnet's band edges may be other states in the two methods.", "Coordinates of k are in the reciprocal axes of the conventional cell.", "The remaining notes are on the crystal's structure and ground state.", "Nearly all the compounds of Cm from which the hull is built are copies of like elements' compounds, so a missing competing phase is likelier than usual.", "r²SCAN+U can choose the wrong magnetic order, or give one to a crystal that really has none."], "values": {"band_gap_eV": 1.45, "gap_type": "indirect, but nearly direct", "valence_top_at": "near k = (0, 0.25, 0)", "conduction_bottom_at": "Γ", "least_direct_gap_eV": 1.47, "least_direct_gap_at": "Γ", "band_gap_with_spin_orbit_eV": 1.45, "sizes_of_the_largest_moments_within_atomic_spheres_μB": {"Cm": 6.44, "Mn": 3.33}}, "structure": {"cell": {"a": 7.634, "b": 5.47, "c": 5.829}, "sites": [["La", "2a", 0, 0.2387, 0], ["Mn", "4c", 0.2535, 0.2483, 0.4401], ["Cm", "2b", 0.5, 0.2641, 0.8698], ["O", "2a", 0, 0.329, 0.4247], ["O", "2b", 0.5, 0.1534, 0.4674], ["O", "4c", 0.2105, 0.0343, 0.755], ["O", "4c", 0.2992, 0.4676, 0.1262]], "relaxed_in": "r²SCAN+U (U = 1.7 eV on Mn)", "starting_structure": "a guess, made by putting other elements into another crystal's structure, with its cell estimated from like compounds, by learned potentials and a fit to DFT's volumes"}, "ground_state": {"method": "r²SCAN+U", "program": "dft", "energy_above_hull_meV_per_atom": 5, "band_gap_eV": 0.13, "band_gap_with_spin_orbit_eV": 0.14, "magnetic_order": "ferrimagnetic"}, "notes_on_the_results": {"notes": ["At their nearest, the two edges' k-points lie 0.29 Å⁻¹ apart.", "Both edges belong to the majority spin.", "Spin–orbit coupling doesn't change the gap in r²SCAN+U on this structure, and so is taken not to change HSE06's.", "The coupling changes the ground state's gap by at most a third, and on average narrows its direct gaps by under a third of the least one, so the bands are taken not to be inverted by it."]}, "run_times": {"this_property": ["HSE06 single point with band energies, 2 runs (20 atoms, 36 k-points, spin-polarised): 7.0 min (bands at 5 k-points) and 11 min (bands at 7 k-points) on 16 vCPUs (Intel Xeon)."]}}